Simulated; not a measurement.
{"formula": "La2CuGaS5", "space_group": "Cmc2_1", "property": "band gap", "method": {"name": "HSE06, without phonons or spin–orbit coupling, but for the values that name the coupling", "program": "dft", "known_error": "In our tests on 80 compounds of Cu or Ag, HSE06 missed the measured gap by 0.35 eV on average, and was usually too narrow."}, "notes": ["Coordinates of k are in the reciprocal axes of the conventional cell."], "structure": {"cell": {"a": 3.929, "b": 17.292, "c": 11.519}, "sites": [["La", "4a", 0, 0.1158, 0], ["La", "4a", 0, 0.1342, 0.3825], ["Cu", "4a", 0, 0.2435, 0.604], ["Ga", "4a", 0, 0.4281, 0.2326], ["S", "4a", 0, 0.0441, 0.6299], ["S", "4a", 0, 0.2918, 0.0264], ["S", "4a", 0, 0.3173, 0.3365], ["S", "4a", 0, 0.3592, 0.6878], ["S", "4a", 0, 0.4977, 0.9007]], "relaxed_in": "r²SCAN", "starting_structure": "a calculated one from the Alexandria database"}, "values": {"band_gap_eV": 1.9, "gap_type": "indirect", "valence_top_at": "Γ", "conduction_bottom_at": "zone-boundary point k = (0, 1, 0)", "least_direct_gap_eV": 1.97, "least_direct_gap_at": "Γ", "band_gap_with_spin_orbit_eV": 1.9}, "ground_state": {"method": "r²SCAN", "program": "dft", "energy_above_hull_meV_per_atom": 49, "band_gap_eV": 1.23, "magnetic_order": "none"}, "notes_on_the_results": {"notes": ["Spin–orbit coupling doesn't change the gap in r²SCAN on this structure, and so is taken not to change HSE06's."]}, "run_times": {"this_property": ["HSE06 single point with band energies (18 atoms, 60 k-points, bands at 3 k-points): 55 s on 32 vCPUs (AMD EPYC).", "r²SCAN+SOC single point with band energies (18 atoms, 24 k-points, with a search for the band edges over many further k-points): 1.8 min on 16 vCPUs (AMD EPYC).", "Together these used 58 vCPU-minutes.", "Of these, the runs added for a study of the band edges with spin–orbit coupling (methods run: r²SCAN+SOC) used 28 vCPU-minutes.", "A calculation may also rest on runs that weren't added for it."]}}